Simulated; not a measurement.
{"property": "XPS core-level shifts at a defect", "host": "In₀.₅Ga₀.₅As, with In and Ga in alternate (001) planes (the real alloy is mostly random)", "formula": "InGaAs2", "space_group": "P-4m2", "defect": "Be on a site of Ga", "symbol": "Be_Ga(-1)", "charge": -1, "series": ["Core-level shifts of the host's atoms around a guest on a site of Ga in In₀.₅Ga₀.₅As, with In and Ga in alternate (001) planes (the real alloy is mostly random)"], "method": "Every value is calculated by DFT, and not measured, in the plane-wave PAW program VASP 6.6.1. The cell has 216 sites, on a lattice from r²SCAN in our DFT code, with one mean-value k-point, a cutoff of 410 eV, a finer grid for the density than usual and the PAW files As_GW, Be_GW, Ga_GW and In. The Ga that gets a hole has Ga_d_GW instead, whose d shell is in the valence, both with the hole and without, but not in the relaxation or the table of atoms. The In that gets a hole has In_d instead, whose d shell is in the valence, both with the hole and without, but not in the relaxation or the table of atoms. The start is the lowest state of this charge in an earlier search of many sites, shapes and spins, in r²SCAN and HSE06. Its relaxation is in the meta-GGA r²SCAN, as a closed shell. That state's bonds, charges and core levels are used to choose at most three atoms, within 5.5 Å of the defect. On that structure, r²SCAN, the screened hybrid HSE06 and the GGA PBEsol give each one's binding energy as the difference of two total energies (ΔSCF), without and with a whole core hole. Its electron leaves the cell, the valence electrons relax, and the atoms and the other core electrons are held. The hole has no spin, and there is no spin–orbit coupling. Such an energy holds a constant of the PAW file, so only its shift is given, from a reference in the same supercell. Our own code aligns each cell with the perfect one by its far atoms' core levels, and takes out the potential of a charged defect's images, as Kumagai and Oba's point charges (Phys. Rev. B 89, 195205) in the crystal's calculated static permittivity. Bader charges are from critic2, with the smooth valence density summed in the whole density's basins, so they can differ from all-electron ones. The warm-ups start from neutral atoms' density, which in a charged cell draws a harmless warning from VASP's mixer (BRMIX).", "definitions": "A positive shift is to a higher binding energy. It's that between two peaks of one sample, with one Fermi level, in the limit of few defects. A defect that moves the Fermi level also moves all the peaks together, which isn't counted. A charged defect's own potential is counted, with no screening by free carriers or by a nearby defect of the other sign. The initial-state part is from the Kohn–Sham core level in the ground state, and the screening part is the rest, which is negative where the electrons screen the hole better than at the reference. The final state is the one that an SCF with a closed shell reached, and there are no satellites, widths or intensities. Few atoms lie beside a dilute defect, so a shift doesn't show that its peak could be seen. A small v is a vacancy.", "lab_check": "This method missed its lab check, whose mark was a mean miss of 25%. On 36 shifts of a host's atom with one or two known bonds changed, r²SCAN's mean miss was 0.63 eV, or 56% of the measured shifts' mean size (59% in HSE06 and 52% in PBEsol). Of the 34 that were measured at 0.3 eV or more, it gave 33 the right sign and 1 almost no shift, but it gave the smaller shift of Si–H in silicon the wrong sign. All are lines of O, C, Si, Ge or As, so no metal's line was checked, and none was measured at a lone defect in a bulk crystal. They are of the same bond at a surface, at an interface or in a film, where its strain, screening and charge differ. Our shift was too large in 13 of the 14 where our defect was charged (mostly O–H), and too small in 15 of the 22 where it was neutral. On 6 shifts between two forms of a guest, mostly in heavily doped or implanted samples, r²SCAN's mean miss was 2.55 eV (89%), with every sign right. Most of that miss is from two shifts in SiO₂ between forms of opposite charge, which it made about 2.5 times too large.", "known_error": "In our tests in r²SCAN, a cell about twice as large moved 35 shifts at 16 charged defects by a mean 0.02 eV (1.5% of their mean size) and at most 0.08, and 12 shifts at 6 neutral ones by a mean 0.04 eV (6%) and at most 0.15, at a deep defect in silicon. A cutoff of 600 eV with harder PAW files for the light elements moved 20 shifts by a mean 0.01 eV (0.7%). Like atoms' core levels in the perfect cells differ by up to 0.04 eV, and mostly by under 0.01, so a shift of under 0.1 eV means little. Searching 61 defects again, with three times the random moves, found a lower state at 7 of their 183 stable charges (4%).", "notes": ["Be's own line isn't given, as this defect is the reference for Be's other forms in this crystal.", "With one k-point, atoms that should be alike beside a deep defect in silicon can differ in their places and shifts, and the most shifted of them is the one given. This host's narrow gap probably gives it the same error.", "This PAW file for As freezes the shallow 3d shell that holds the hole, which can put its shifts off, above all beside O or F. "], "lines": [{"line": "As 3d", "atom": "As2", "which": "the As whose bonds the defect changes most, or one of several such, which is on or near a site of its own, 2.3 Å from the nearest part of the defect", "neighbours_in_r²SCAN": "1 Be at 2.32 Å, 1 Ga at 2.47 Å and 2 In at 2.61 Å", "Bader_charge_in_r²SCAN_e": -0.93, "against": "the line of As in the perfect crystal", "shift_eV": {"r²SCAN": -0.41, "HSE06": -0.42, "PBEsol": -0.37}, "agreement_between_methods": "The three methods agree on the sign. They span 0.05 eV, or 12% of their mean size.", "parts_in_r²SCAN_eV": {"initial_state": -0.45, "screening": 0.04}, "alignment_and_images_included_in_r²SCAN_eV": -0.18, "reference_sites_in_r²SCAN": [{"neighbours": "2 Ga at 2.48 Å and 2 In at 2.63 Å", "Bader_charge_e": -0.69}]}, {"line": "In 3d", "atom": "In13", "which": "of the In at and around the defect, the one with the largest initial-state shift, which is on or near a site of its own, 4.1 Å from the nearest part of the defect", "neighbours_in_r²SCAN": "4 As at 2.61 to 2.64 Å", "Bader_charge_in_r²SCAN_e": 0.7, "against": "the line of In in the perfect crystal", "shift_eV": {"r²SCAN": -0.24, "HSE06": -0.25, "PBEsol": -0.23}, "agreement_between_methods": "The three methods agree on the sign. They span 0.02 eV, or 8% of their mean size.", "parts_in_r²SCAN_eV": {"initial_state": -0.24, "screening": 0.0}, "alignment_and_images_included_in_r²SCAN_eV": -0.17, "reference_sites_in_r²SCAN": [{"neighbours": "4 As at 2.63 Å", "Bader_charge_e": 0.71}]}, {"line": "Ga 2p", "atom": "Ga8", "which": "of the Ga at and around the defect, the one with the largest initial-state shift, which is on or near a site of its own, 4.1 Å from the nearest part of the defect", "neighbours_in_r²SCAN": "4 As at 2.47 to 2.49 Å", "Bader_charge_in_r²SCAN_e": 0.68, "against": "the line of Ga in the perfect crystal", "shift_eV": {"r²SCAN": -0.24, "HSE06": -0.25, "PBEsol": -0.22}, "agreement_between_methods": "The three methods agree on the sign. They span 0.03 eV, or 13% of their mean size.", "parts_in_r²SCAN_eV": {"initial_state": -0.24, "screening": 0.0}, "alignment_and_images_included_in_r²SCAN_eV": -0.17, "reference_sites_in_r²SCAN": [{"neighbours": "4 As at 2.48 Å", "Bader_charge_e": 0.68}]}], "structure_in_r²SCAN": {"shape": "One Be lies on a 4-fold site of Ga, with 4 As at 2.32 Å.", "largest_force_eV_per_Å": 0.02, "triplet_above_the_closed_shell_at_this_structure_and_k_point_eV": 1.19, "nearest_and_most_shifted_atoms": {"columns": "atom, x, y and z (Å from the defect's middle), Bader charge (e), and initial-state shift (eV; As 3d, Ga 2p and In 3d) from its own site in the perfect crystal, or for one of the defect's own atoms from its reference. The initial-state shifts of Ga and In are rough here, with the d shell frozen, which has moved them by up to 0.6 eV, or more than their size", "rows": ["Be1 0.000 0.000 0.000 +1.54 –", "As2 0.000 -1.939 1.268 -0.93 -0.45", "As3 1.948 0.013 -1.255 -0.93 -0.44", "As4 -1.948 0.013 -1.255 -0.93 -0.44", "As5 0.000 1.949 1.263 -0.92 -0.44", "Ga6 0.000 -4.077 0.035 +0.67 -0.23", "Ga7 4.084 0.006 -0.023 +0.68 -0.23", "Ga8 -4.084 0.006 -0.023 +0.68 -0.23", "Ga9 0.000 4.088 0.032 +0.67 -0.23", "In10 2.068 -2.008 -2.910 +0.70 -0.24", "In11 -2.068 -2.008 -2.910 +0.70 -0.24", "In12 2.022 -2.056 2.921 +0.70 -0.24", "In13 -2.022 -2.056 2.921 +0.70 -0.24", "In14 2.067 2.032 -2.911 +0.70 -0.24", "In15 -2.067 2.032 -2.911 +0.70 -0.24", "In16 2.019 2.077 2.918 +0.70 -0.24", "In17 -2.019 2.076 2.918 +0.70 -0.24"]}, "primitive_cell_Å": ["4.1530 0.0000 0.0000", "0.0000 4.1530 0.0000", "0.0000 0.0000 5.9224"], "supercell_matrix": [[3, -3, 0], [3, 3, 0], [0, 0, 3]], "nearest_image_Å": 17.6}, "run_times": ["r²SCAN relaxation in VASP, with core levels and a triplet's single point (216 atoms): 878 s on 16 vCPUs (AMD EPYC).", "r²SCAN relaxation of the perfect cell in VASP, with core levels (216 atoms): 1,506 s on 16 vCPUs (AMD EPYC).", "r²SCAN single point in VASP, and its Bader charges in critic2, 2 runs (216 atoms): 931 to 1,068 s each on 16 vCPUs (AMD EPYC, Intel Xeon).", "r²SCAN single points without a core hole and with each, in VASP, from a semilocal warm-up, 6 runs (216 atoms): 770 to 2,804 s each on 16 vCPUs (AMD EPYC, Intel Xeon).", "HSE06 single point without a core hole, in VASP, from a semilocal warm-up, 6 runs (216 atoms): 2,045 to 3,449 s each on 16 vCPUs (AMD EPYC).", "HSE06 single point with a core hole, in VASP, from a semilocal warm-up, 6 runs (216 atoms): 2,270 to 3,336 s each on 16 vCPUs (AMD EPYC, Intel Xeon).", "PBEsol single points without a core hole and with each, in VASP, from a semilocal warm-up, 6 runs (216 atoms): 561 to 1,661 s each on 16 vCPUs (AMD EPYC).", "PBEsol single point without a core hole, in VASP, from a semilocal warm-up (216 atoms): 262 s on 16 vCPUs (AMD EPYC)."]}